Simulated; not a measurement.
{"formula": "CaV2O6", "space_group": "C2/m", "property": "orbital make-up of the electronic states", "method": {"name": "r²SCAN, with Löwdin's projections of the states", "program": "our DFT code", "known_error": "In our tests on 61 crystals, our DFT code and VASP agreed within 0.05 eV on a centre and 1 point on a share nine times in ten, but another choice of orbitals often changes a share by 10 to 60% of itself, and typically moves a centre by 0.1 eV, or by 0.3 for an early metal's d and 0.7 for a metal's p."}, "notes": ["Our DFT code projects the states on free atoms' orbitals, made orthogonal by Löwdin's method, and our own script averages over energy, so counts and shares are approximate.", "A shell's centre is the mean energy of the middle 80% of its filled states, over all its element's atoms, and its marks are the means around their 10% and 90% points. Its count includes its share of the bonds, so a formally empty shell has one too.", "What a shell has below the lowest energy that is counted, as in the 2s bands of N, O and F, is left out, so its count can be short.", "Energies are from the valence-band top, and states are counted down to −12 eV. A shell may have gaps between its marks, so its centre is a mean and needn't be a level. Weight in a distant band can pull a mark far out, and the centre too.", "The shares of the highest filled and the lowest empty state are means over any states that are degenerate with them. Those within 0.3 eV can differ, since a flatter band nearby can outweigh that state.", "The rest of the states lies in shells that aren't named, such as most elements' outer s, or in no orbital, as between the atoms. Most metals' empty p shells aren't projected on, so their neighbours' counts and shares take in part of that weight.", "The empty d shell of Ca is projected on for the shares, and not for the counts.", "The d shell of Ca is wide enough to take in part of the neighbours' states, so its weight in the filled states can be too high.", "The remaining notes are on the crystal's structure and ground state.", "In our tests on thirteen oxides of pentavalent V, the gap in r²SCAN was from 13% narrower than the measured one to 30% wider, and more often wider."], "caution": "The crystal's structure or ground state is in some doubt; see the notes after the results.", "values": {"filled_shells": {"V 3d": {"electrons_per_atom": 2.9, "centre_eV": -2.93, "lower_mark_eV": -4.4, "upper_mark_eV": -1.6}, "O 2p": {"electrons_per_atom": 4.8, "centre_eV": -1.91, "lower_mark_eV": -3.9, "upper_mark_eV": -0.3}}, "shares_within_0.3_eV_of_the_valence_band_top_percent": {"O 2p": 98, "V 3d": 1, "Ca 3d": 1, "the rest": 1}, "shares_within_0.3_eV_of_the_conduction_band_bottom_percent": {"V 3d": 77, "O 2p": 18, "Ca 3d": 2, "the rest": 3}, "shares_of_the_highest_filled_state_percent": {"O 2p": 99, "the rest": 1}, "shares_of_the_lowest_empty_state_percent": {"V 3d": 79, "O 2p": 15, "Ca 3d": 2, "the rest": 4}}, "structure": {"cell": {"a": 10.114, "b": 3.636, "c": 7.132, "beta": 103.49}, "sites": [["Ca", "2a", 0, 0, 0], ["V", "4i", 0.2363, 0, 0.6712], ["O", "4i", 0.0903, 0, 0.7284], ["O", "4i", 0.246, 0, 0.3964], ["O", "4i", 0.3601, 0, 0.8739]], "relaxed_in": "r²SCAN", "starting_structure": "a calculated one from the Materials Project"}, "ground_state": {"method": "r²SCAN", "program": "our DFT code", "energy_above_hull_meV_per_atom": 0, "magnetic_order": "none"}, "notes_on_the_results": {"notes": ["The remaining notes are on the crystal's structure and ground state.", "Only estimates put some other structures of this formula higher, so one may still be lower. They rest partly on a stored DFT result in our DFT code's r²SCAN, and partly on a structure that a learned potential relaxed, and DFT didn't."]}, "run_times": {"this_property": ["Our DFT code, r²SCAN single point with density of states, 2 runs (9 atoms, 256 k-points, 2,048-point k-mesh for the density of states): 14 to 30 s each on 16 vCPUs.", "Of these, the runs added for the analysis of the shells used 8.0 vCPU-minutes.", "Of these, the runs added for the analysis of the band edges used 3.7 vCPU-minutes."]}}